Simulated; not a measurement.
{"material": "P4/mmm CuAu(001) on P2₁3 ZrOS(100)", "family": "metals on semiconductors and insulators", "design": {"substrate": "ZrOS", "film": "CuAu", "fit": 1}, "method": "One abrupt interface between two stoichiometric slabs in vacuum, at 0 K, with the film strained to the substrate. Indices are on the axes of each space group's standard setting. Each crystal was relaxed beforehand in r²SCAN+rVV10 in VASP. The learned potential PET-MAD ranked its faces and endings, and with D3 chose the arrangement, and but for magnetic metals and some other magnets set the film's thinning and inner displacements and each slab's far face, which DFT holds as they are. r²SCAN+rVV10 in our DFT code (PAW, 480 eV, dipole correction) relaxed up to 6 Å on each side of the interface, and the same atoms of each slab alone, for up to three pairs of endings. The values are those of the pair with the highest work of separation less the cost of its two cuts, which is the potential's less what the bare slabs gain in DFT. Band edges are those of the unstrained bulk crystals in HSE06, plus any spin–orbit shift from r²SCAN in VASP, lined up by the atoms' potentials in each slab's middle, and followed to the interface along any field there.", "check_against_measurements": {"summary": "The barriers were compared with published measurements on 249 pairs, whatever face was measured and with a pair's two barriers related by its measured gap, and were 0.45 eV off for electrons and 0.53 for holes (root mean square), with the largest misses on wide gaps. Their differences between two substrates under one metal beat predicting none, though for electrons only narrowly without the gaps of over 5 eV, but those between two metals on one substrate didn't: they were 0.44 eV off against 0.38, though 70% of those measured at 0.2 eV or more had the right sign. The works were compared with those of 62 pairs, mostly from liquid drops on ceramics or glass and then raised by 28% (the median by which the solid metals' calculated surface energies exceed their liquids' measured surface tensions), and were 0.76 J/m² too high on average, most of all on nitrides, SiC and diamond, and their differences were worse than predicting none (1.04 against 0.54 J/m²). The dipole is unchecked. Where two metals' barriers were calculated to differ by 0.65 eV or more, the measured difference was typically a third of that, so a ranking of metals is the calculation's, and may not hold in real contacts. The 25 electron barriers that were calculated at 0.6 eV or less, with 1.5 eV or more for holes, were 0.5 eV too low on average. About a fifth of the library was added after this comparison: most of its magnets, ordered alloys and semimetals, every crystal of over 24 atoms, and those with Pr, Nd or a noble gas. Eleven electron barriers with those metals, seven of them Cr's, were then 0.77 eV off, or 0.43 without Cr on BN, which was 2.2 eV too low. Three more were stopped unfinished.", "properties": {"electron barrier": {"bar": "missed, with an error in a change of substrate of 0.63 eV, against a bar of 0.40 and 1.31 for predicting no change", "least_change_taken_as_resolved": "0.65 eV"}, "hole barrier": {"bar": "missed, with an error in a change of substrate of 0.80 eV, against a bar of 0.40 and 1.71 for predicting no change", "least_change_taken_as_resolved": "0.8 eV"}}, "failed": {"a barrier's change between two metals on one substrate": "an error of 0.44 eV, against a bar of 0.40 and 0.38 for predicting no change", "work of separation": "an error in a change of 1.04 J/m², against a bar of 0.45 and 0.54 for predicting no change"}}, "warnings": ["Nothing tests how far the two crystals would react in time, or whether this interface could be grown. Other faces, endings or oxygen contents can give very different values."], "caution": "Some of these results are doubtful; see the notes after them.", "substrate": {"formula": "ZrOS", "space_group": "P2_13", "face": "(100)", "cells_in_the_ending": 1, "outer_planes_before_relaxing": "OS, Zr at 0.5 Å, Zr at 1.4 Å, OS at 1.9 Å", "on_the_relaxed_bare_face": "each element's outermost atom lies at a depth of 0.0 Å for S, 0.1 Å for O and 0.7 Å for Zr", "hse06_gap_eV": 3.48, "r2scan_rvv10_gap_without_spin_orbit_coupling_eV": 2.82, "spin_orbit_coupling_included": true, "bare_ionisation_energy_eV": 6.9, "bare_electron_affinity_eV": 3.42}, "film": {"formula": "CuAu", "space_group": "P4/mmm", "face": "(001)", "cells_in_the_ending": 1, "outer_planes_before_relaxing": "Cu, Au at 1.7 Å", "on_the_relaxed_bare_face": "each element's outermost atom lies at a depth of 0.0 Å for Cu and 1.5 Å for Au", "note": "The lattice lengths are the unstrained crystal's, and the bare levels the strained film's.", "bare_work_function_eV": 4.4}, "fit": "4 cells of CuAu(001) on 1 of ZrOS(100), with [010] along [010], in 32.6 Å² and 74 atoms; the film is strained by −1.5% and −1.5% in the plane and +3.1% along its normal", "values": {"electron_barrier_eV": 1.12, "hole_barrier_eV": 2.36, "work_of_separation_J_per_m2": 1.98, "shortest_distance_across_A": 1.91, "interface_dipole_eV": -0.14}, "standard_errors": {"work_of_separation_J_per_m2": 0.03, "electron_barrier_eV": 0.02, "hole_barrier_eV": 0.02, "interface_dipole_eV": 0.66, "shortest_distance_across_A": 0.02}, "definitions": {"electron_barrier_eV": "The substrate's conduction edge less the Fermi level.", "hole_barrier_eV": "The Fermi level less the substrate's valence edge.", "work_of_separation_J_per_m2": "The energy to part the interface into two relaxed slabs, with the film still strained.", "shortest_distance_across_A": "The shortest distance between an atom of the substrate and one of the film.", "interface_dipole_eV": "How far joining raises the film's levels against the substrate's, from where a common vacuum level puts them.", "standard_errors": "Rough allowances for tied endings, a field in a slab, charge in r²SCAN's bands or a semimetal's gap on the k-mesh. They aren't statistical, and leave out the method's own error."}, "search": ["the learned potential PET-MAD, with D3's dispersion, relaxed 48 placings of 6 pairs of endings, and has a work of separation of 2.24 J/m² for this one", "ZrOS ends, before relaxing and in one cell of its face, in OS, Zr at 0.5 Å, Zr at 1.4 Å, OS at 1.9 Å", "CuAu ends, before relaxing and in one cell of its face, in Cu, Au at 1.7 Å"], "other_endings": ["in the same DFT with ZrOS ending in Zr, OS at 0.5 Å, OS at 1.5 Å, Zr at 2.0 Å, which ranks 0.06 J/m² behind: electron barrier 1.08 eV, hole barrier 2.40 eV, dipole +1.19 eV and work of separation 2.03 J/m², with a bare ionisation energy of 5.62 eV for ZrOS and Cu–O nearest across (its joined cell's furthest atom, of Au, moved 0.38 Å)", "in the same DFT with ZrOS ending in S, O at 1.0 Å, Zr at 1.5 Å, Zr at 2.3 Å, which ranks 0.32 J/m² behind: electron barrier 0.60 eV, hole barrier 2.89 eV, dipole −0.44 eV and work of separation 1.65 J/m², with a bare ionisation energy of 7.73 eV for ZrOS and Cu–O nearest across (its joined cell's furthest atom, of Cu, moved 2.00 Å; less sure, for a rearranged joined cell and the start of a reaction or of mixing)", "another pair of endings ties with the first, in this ranking or in the potential's alone, so its values could have come first"], "bonding": "shortest distance across 1.91 Å (Cu–O, the film's atom first); contacts within 1.17 times their covalent radii and 0.7 Å of both atoms' shortest: Cu–O 3.1 per nm² at 1.91 Å, Cu–S 6.1 per nm² at 2.21–2.24 Å, Cu–Zr 9.2 per nm² at 2.85–3.28 Å", "structure": {"cell_A": [[5.708, 0.0, 0.0], [0.0, 5.708, 0.0], [0.0, 0.0, 46.08]], "symbols": "S O Zr Zr O S S O Zr Zr O S S O Zr Zr O S S O Zr Zr O S S O Zr Zr O S S O Zr Zr O S S O Zr Zr O S Au Cu Au Cu Au Cu Au Cu Au Cu Au Cu Au Cu Au Cu Au Cu Au Cu Au Cu Au Cu Au Cu Au Cu Au Cu Au Cu", "substrate_atoms": 42, "positions_from_the_learned_potential_A": [[2.58, 2.35, 6.58], [5.41, 3.29, 6.74], [1.19, 4.28, 7.42], [4.66, 1.9, 7.97], [0.55, 0.47, 8.24], [3.43, 5.22, 8.49], [0.51, 3.27, 9.58], [3.44, 2.31, 9.59], [1.83, 0.99, 9.87], [3.85, 3.9, 10.85], [2.3, 5.19, 11.26], [5.26, 0.46, 11.33], [2.38, 2.38, 12.3], [5.17, 3.39, 12.36], [1.02, 4.69, 12.85], [4.69, 1.83, 13.66], [0.54, 0.54, 14.14], [3.33, 5.24, 14.21], [0.47, 3.33, 15.15], [3.39, 2.31, 15.22], [1.83, 1.02, 15.7], [3.88, 3.88, 16.51], [2.31, 5.17, 16.99], [5.24, 0.47, 17.06], [2.38, 2.38, 18.01], [5.17, 3.39, 18.07], [1.02, 4.69, 18.56], [4.69, 1.83, 19.36], [0.54, 0.54, 19.85], [3.33, 5.24, 19.91], [0.46, 3.33, 20.9], [3.39, 2.33, 20.95], [1.83, 1.04, 21.37], [3.88, 3.87, 22.23], [2.31, 5.17, 22.66], [5.2, 0.47, 22.7], [2.33, 2.36, 23.78], [5.15, 3.39, 23.89], [1.01, 4.71, 24.18], [4.61, 1.69, 24.94], [0.29, 0.37, 25.48], [3.16, 5.18, 25.63], [4.62, 2.24, 39.5], [3.19, 3.66, 37.81], [4.62, 2.24, 36.04], [3.19, 3.67, 34.28], [4.62, 2.24, 32.52], [3.19, 3.69, 30.77], [4.6, 2.22, 29.06], [3.38, 3.49, 27.08], [1.76, 2.24, 39.5], [0.34, 3.66, 37.81], [1.77, 2.24, 36.04], [0.34, 3.67, 34.28], [1.76, 2.24, 32.52], [0.34, 3.67, 30.77], [1.78, 2.28, 29.02], [0.25, 3.5, 27.22], [4.62, 5.09, 39.5], [3.19, 0.81, 37.81], [4.62, 5.09, 36.04], [3.19, 0.81, 34.28], [4.62, 5.09, 32.52], [3.17, 0.78, 30.76], [4.63, 5.08, 29.0], [3.14, 0.94, 27.28], [1.76, 5.09, 39.5], [0.34, 0.81, 37.81], [1.77, 5.09, 36.04], [0.34, 0.81, 34.28], [1.76, 5.09, 32.52], [0.36, 0.8, 30.75], [1.76, 5.07, 28.94], [0.37, 0.96, 27.3]], "relaxed_positions_A": [[2.58, 2.35, 6.58], [5.41, 3.29, 6.74], [1.19, 4.28, 7.42], [4.66, 1.9, 7.97], [0.55, 0.47, 8.24], [3.43, 5.22, 8.49], [0.51, 3.27, 9.58], [3.44, 2.31, 9.59], [1.83, 0.99, 9.87], [3.85, 3.9, 10.85], [2.3, 5.19, 11.26], [5.26, 0.46, 11.33], [2.38, 2.38, 12.3], [5.17, 3.39, 12.36], [1.02, 4.69, 12.85], [4.69, 1.83, 13.66], [0.54, 0.54, 14.14], [3.33, 5.24, 14.21], [0.47, 3.33, 15.15], [3.39, 2.31, 15.22], [1.83, 1.02, 15.7], [3.88, 3.88, 16.51], [2.31, 5.17, 16.99], [5.24, 0.47, 17.06], [2.38, 2.38, 18.01], [5.17, 3.39, 18.07], [1.02, 4.69, 18.56], [4.69, 1.83, 19.36], [0.54, 0.54, 19.85], [3.33, 5.24, 19.91], [0.47, 3.33, 20.87], [3.39, 2.32, 20.94], [1.83, 1.03, 21.39], [3.87, 3.86, 22.25], [2.31, 5.16, 22.67], [5.22, 0.46, 22.69], [2.35, 2.36, 23.76], [5.16, 3.38, 23.85], [1.01, 4.7, 24.22], [4.65, 1.71, 24.98], [0.34, 0.4, 25.5], [3.19, 5.2, 25.62], [4.64, 2.25, 39.53], [3.21, 3.68, 37.84], [4.64, 2.26, 36.07], [3.21, 3.68, 34.31], [4.64, 2.26, 32.55], [3.21, 3.72, 30.78], [4.62, 2.25, 29.04], [3.37, 3.53, 27.09], [1.78, 2.25, 39.53], [0.36, 3.68, 37.84], [1.78, 2.26, 36.07], [0.35, 3.68, 34.31], [1.78, 2.26, 32.55], [0.35, 3.69, 30.79], [1.8, 2.3, 29.04], [0.3, 3.51, 27.19], [4.64, 5.11, 39.53], [3.21, 0.83, 37.84], [4.64, 5.11, 36.07], [3.21, 0.83, 34.31], [4.64, 5.11, 32.55], [3.2, 0.79, 30.77], [4.65, 5.1, 29.0], [3.14, 0.96, 27.28], [1.78, 5.11, 39.53], [0.36, 0.83, 37.84], [1.78, 5.11, 36.07], [0.35, 0.83, 34.31], [1.78, 5.11, 32.55], [0.36, 0.82, 30.75], [1.78, 5.09, 28.96], [0.41, 0.95, 27.33]], "largest_force_eV_per_A": 0.048}, "notes_on_the_results": {"known_limit": "Against measurements of liquid metals on crystals with a gap, this method's works of separation did worse than predicting no change. They are those of ideal, clean faces, and can be many times the measured ones, above all on diamond, SiC and nitrides. ", "warnings": ["The calculated cell of CuAu differs in shape from its measured one by over 5%, so the fit and the strains may not be the real crystal's."]}, "run_times": ["structure search with the learned potential PET-MAD and D3 (74 atoms): 188 s on 16 vCPUs (AMD EPYC).", "r²SCAN+rVV10 potentials and edges of a bulk crystal in our DFT code (12 atoms): 5 s on 16 vCPUs (AMD EPYC).", "HSE06 band edges of a bulk crystal in our DFT code (12 atoms): 12 s on 16 vCPUs (AMD EPYC).", "r²SCAN+rVV10 relaxation of a slab in our DFT code, 7 runs (32 to 74 atoms): 46 to 1,502 s each on 16 vCPUs (Intel Xeon).", "r²SCAN+rVV10 single point of a slab in our DFT code, 7 runs (32 to 74 atoms): 43 to 431 s each on 16 vCPUs (AMD EPYC, Intel Xeon)."]}